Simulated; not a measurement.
{"formula": "PbCd4O5", "space_group": "I4/m", "property": "relaxed structure and formation energy", "method": {"name": "r²SCAN", "program": "dft", "known_error": "On oxides and halides in our tests, it missed measured formation enthalpies by 0.07 eV per atom and volumes by 1% on average. Its competing phases and elements may have used any of our builds. Put on one zero, their energies agreed within 0.13 meV per atom in nine of ten, but about one magnetic run in fifty ended in another state."}, "notes": ["A learned potential took the relaxation's first steps, and DFT finished it. No distortion of lower symmetry was looked for, except any that an order of spins or orbitals brings, so the crystal may be unstable against one.", "The values with spin–orbit coupling rest on a further run, with no atom moved. All the others leave it out. In our tests on four compounds of Pb, formation energies lay 0.12 eV per atom below measured enthalpies on average without the coupling, and 0.03 below with it.", "The hull is built from a list of measured and predicted phases of these elements, in the same method. Most of those were relaxed by a learned potential and then loosely by DFT, which in a few left the potential's cell as it was.", "Without spin–orbit coupling, which lowers free atoms of Tl, Pb, Bi and Po, the cohesive energy is too high.", "A label such as O1 counts that element's sites, in the structure's order.", "The formation energy is relative to fcc Pb, hcp Cd and O₂ molecules.", "Our list of phases has no other structure of this formula, so none was compared.", "The gap of an oxide of Zn, Cd, In or tetravalent Sn in r²SCAN is often half the real one."], "values": {"formation_energy_eV_per_atom": -1.178, "energy_above_hull_meV_per_atom": 76, "cohesive_energy_eV_per_atom": 3.31, "band_gap_eV": 0.92, "gap_is_direct": false, "least_direct_gap_eV": 2.14, "density_g_per_cm3": 8.78, "volume_Å3_per_atom": 13.93, "magnetic_order": "none", "formation_energy_with_spin_orbit_eV_per_atom": -1.146, "band_gap_with_spin_orbit_eV": 0.91, "least_direct_gap_with_spin_orbit_eV": 1.81, "dimensions_of_bonding": 3, "is_polar": false, "nearest_neighbours_Å": {"Cd–O": 2.26, "Pb–O": 2.44}, "neighbours": {"Pb": "6 O (2 at 2.44 and 4 at 2.53 Å) [PbO₆ octahedron]", "Cd": "6 O at 2.26 to 2.44 Å [CdO₆ octahedron, angles 86 to 98°]", "O1": "4 Cd at 2.41 Å and 2 Pb at 2.44 Å", "O2": "5 Cd at 2.26 to 2.44 Å and 1 Pb at 2.53 Å"}, "shortest_distances_of_other_pairs_Å": {"Pb–Cd": 3.35, "Cd–Cd": 3.37}, "lowest_mixture_of_other_formulas": [{"formula": "CdO", "space_group": "Fm-3m", "share_of_atoms": 0.8, "formation_energy_eV_per_atom": -1.257, "structure_is_from": "the Materials Project"}, {"formula": "PbO", "space_group": "P4/nmm", "share_of_atoms": 0.2, "formation_energy_eV_per_atom": -1.248, "structure_is_from": "the Materials Project"}], "energy_above_that_mixture_meV_per_atom": 76}, "structure": {"cell": {"a": 7.555, "c": 4.882}, "sites": [["Pb", "2a", 0, 0, 0], ["Cd", "8h", 0.1976, 0.3969, 0], ["O", "2b", 0, 0, 0.5], ["O", "8h", 0.1128, 0.6842, 0]], "relaxed_in": "r²SCAN", "before_relaxation": {"source": "a calculated one from the Alexandria database", "space_group": "I4/m", "cell": {"a": 7.664, "c": 4.961}, "sites": [["Pb", "2a", 0, 0, 0], ["Cd", "8h", 0.1978, 0.3978, 0], ["O", "2b", 0, 0, 0.5], ["O", "8h", 0.1124, 0.6856, 0]]}}, "notes_on_the_results": {"notes": ["Through its 6 O, Pb shares edges with 12 Cd, and corners with 2 Pb (Pb–O–Pb 180°) and 4 Cd. Through its 6 O, Cd shares edges with 3 Pb and 9 Cd, and corners with 1 Pb and 5 Cd (Cd–O–Cd 172 to 180°).", "No moments survive from a start with parallel spins.", "The band gap is indirect, from the zone-boundary point k = (0.5, 0.5, 0.5) to a point near k = (0.17, 0.25, 0). The least direct gap lies at the zone-boundary point k = (0.5, 0, 0.5). Here k is in the reciprocal axes of the conventional cell."]}, "run_times": {"relaxation_and_ground_state": ["The learned potential PET-MAD, first guess at the structure, which DFT may not use (10 atoms): 13 s on 4 vCPUs (AMD EPYC).", "r²SCAN single point, 3 runs (10 atoms): from 10 s (81 k-points, spin-polarised) to 23 s (320 k-points) on 4 vCPUs (Intel Xeon), summing to 45 s.", "r²SCAN relaxation (10 atoms, 81 k-points, 5 steps): 13 s on 4 vCPUs (Intel Xeon).", "r²SCAN single point with band energies, 3 runs (10 atoms, 160 k-points): from 9 s (bands at 13 k-points) to 36 s (bands at 127 k-points) on 4 vCPUs (Intel Xeon), summing to 64 s.", "r²SCAN+SOC single point with band energies (10 atoms, 96 k-points, bands at 11 k-points): 8 s on 16 vCPUs (Intel Xeon).", "Together these used 11 vCPU-minutes."]}}